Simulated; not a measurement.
{"title": "Selective deposition: the packing of a layer of BuSH [butanethiol] on GaN(0001), with OH on three in four of the top Ga atoms and H₂O on the rest", "series": [{"series": "Selective deposition: a layer of BuSH [butanethiol] on each surface", "what_changes": "the surface"}, {"series": "Selective deposition: a layer of each inhibitor on GaN(0001), with OH on three in four of the top Ga atoms and H₂O on the rest", "what_changes": "the inhibitor"}], "layer": "a layer of C₄H₉S from BuSH, held by S–Ga bonds, in place of some of the face's OH", "equation": "BuSH + OH* → C₄H₉S* + H₂O", "notation": "A star marks what is bound to the surface.", "method": {"slab": "The slab was cut from the bulk crystal, with 4 bilayers, and H on three in four of the back's N atoms, which fills its bands. The lowest 2 bilayers and those H are held. The top's arrangement is the lowest in DFT of several that annealing with the learned potential PET-MAD-S proposed. For this record DFT relaxed all but the 57 held atoms of the slab's 132 (Ga₄₈N₄₈H₂₄O₁₂), in a periodic cell of 11.01 by 11.01 Å at 120° (1.05 nm²) that is 32.5 Å high.", "dft": "Plane-wave PAW DFT, with a cutoff of 540 eV (around which the plane waves fade out), a 2×2 mesh of k-points shifted from Γ by 0.5 and 0.5 of a step, Gaussian smearing of 0.01 eV and a dipole correction. Each gas is one molecule in a box, at the same cutoff. Structures were converged on r²SCAN+rVV10's own forces, nearly always to 0.04 eV/Å, and to 0.1 unless a doubt says otherwise, by our optimiser, in which a learned potential only chooses the next point. Each energy is then a single point with a search for lower electronic states, magnetic ones included. The values in HSE06-D3(BJ), optB88-vdW, rev-vdW-DF2 and ωB97M-V are such single points on r²SCAN+rVV10's structures, and not those methods' own minima or saddles.", "form": "Its form is the product of a first reaction on the clean face: condensation of its S–H with the face's O–H group.", "search": "Molecules were added one at a time, from 333 starts in all, which the potential PET-MAD (PET-MAD-S 1.6, learned from r²SCAN without spin), with D3(BJ) added, relaxed and ranked. In that search each took the lowest site that was left, and the earlier ones kept theirs, though DFT may have preferred other sites at each coverage. The best were also annealed from 450 K with a second learned potential. At each listed coverage DFT took a few steps from the best few of each search, and relaxed the lowest. A lower packing may exist."}, "known_errors": ["This method's transition states missed our check against measurements: r²SCAN+rVV10 put 18 of 19, mostly of small molecules on silicon and metals, lower against the gas than experiments do, and was off by 0.38 eV on average (76% of their mean size, or 3.7 decades in a rate at 250 °C), and rev-vdW-DF2 by 0.30 eV (59%). A second check judged r²SCAN+rVV10's mean errors by pass marks that we fixed beforehand. Its measurements are mostly of small molecules, and its desorptions mostly of weakly bound ones, near 200 K. The 55 free-energy barriers to desorption from metals were 22% off, mostly too high, which passes, but is no better than guessing one value for all (rev-vdW-DF2 was 30% off, mostly too low, and misses). Without Au and Ag r²SCAN+rVV10's error is 32%, which would miss. The 31 on bare oxides and graphite were 18% off, which passes (rev-vdW-DF2 was 29% off, and misses). The 20 prefactors of desorption were 1.5 decades off, mostly too high, which only just passes, but is no better than guessing one value for all. The 16 free-energy barriers to a first reaction on metals were 26% off, mostly too low, which misses (rev-vdW-DF2 was 26% off, mostly too low, and misses). The 14 free-energy barriers to a layer's decomposition on metals were 51% off, mostly too high, which misses, and is no better than guessing one value for all (rev-vdW-DF2 was 50% off, and misses). The worst was four times too high, in a perfect layer that left its fragments no free site, and 3 more layers gave no value. The 10 chances that a precursor reacts at a collision were 4.2 decades off, too high in 8, which misses, and is no better than guessing one value for all (rev-vdW-DF2 was 4.0 decades off, too high in 8, and misses). About half of those references are our estimates from the dose that saturates a face, whereas the calculation is for its best site. The 12 chances that H₂ or CH₄ reacts at a collision with a metal were 1.6 decades off, too high in 12, which passes (rev-vdW-DF2 was 1.0 decades off, too high in 10, and passes). The 43 full layers' densities were 27% off, which misses. On metals the outcome was right for 42 of 43 molecules that react on heating, and 18 of 27 that leave whole, which misses. Another 5 of its slowest cases hadn't ended. No rate was checked for a precursor of Mo, Ru or Hf, on a native oxide, or for any precursor on a layer.", "Of 30 random early layers that were searched again, twice as hard and from another seed, 28 (nine on conductors) were compared in r²SCAN+rVV10, as the other two had since been given another form. The full layer's count changed in 10 (36%), by one molecule in seven and by two in three, so its density is rough. At the same coverage the mean energy of adding moved by 0.05 eV on average (4% of its mean size), either way. The first molecule's moved by over 0.1 eV in five, and by 0.69 eV (32%) at most.", "The slab is undoped, so the field of the crystal's spontaneous polarisation isn't screened by carriers.", "Every molecule takes one form, that of the first on the clean face, and counts only if it lies about as close to the face as that. Later reactions, such as further bonds to the face or cross-links, are left out, as are the barriers to adding each molecule. The cell holds a whole number of molecules, so the density comes in steps of 0.95 per nm². A real layer has disorder and gaps that so small a cell can't show.", "Energies are electronic ones, extrapolated to no smearing, with no zero-point, thermal or entropy terms and no spin–orbit coupling. They hold for this slab and coverage, and the slab's size wasn't varied for this case.", "These are calculated steps on ideal slabs, and no forecast of whether or where a film grows, even where the methods agree. A rule that we built on such steps called 22 of 50 published cases of selective deposition rightly (44%), where always saying “no selectivity” gets 25.", "The GaN slab isn't in its lowest form. The values here count from the slab as it was prepared, unless they say otherwise."], "doubts": ["Some of these results are doubtful; see the notes after them."], "coverages": {"about": "An energy of adding is the equation's, for each molecule that was added since the row before, and is negative where that is favourable. Heights are those of each molecule's top atom above the clean face's four highest heavy atoms. The hidden share and the widest opening (a circle's diameter) are of the molecules' van der Waals spheres, seen from straight above. The spacing is the mean distance to the nearest molecule's foot. Charges are Bader's, for each molecule's largest fragment. All but the energies are r²SCAN+rVV10's.", "in_order": [{"molecules": 0, "per_nm2": 0.0, "protons_on_the_face": {"O–H": 15}, "dipole_e_Å": -1.27, "levels_from_the_vacuum_eV": {"highest_filled": -6.6, "lowest_empty": -3.57}}, {"molecules": 1, "per_nm2": 1.0, "energy_of_adding_eV": {"r²SCAN+rVV10": -0.27, "rev-vdW-DF2": -0.26, "optB88-vdW": -0.33, "HSE06-D3(BJ)": -0.47, "ωB97M-V": -0.27}, "bonds_to_the_face": {"S–Ga": {"for_each_molecule": 1.0, "mean_Å": 2.28}}, "heights_Å": [4.5], "spacing_Å": 11.0, "hidden_share": 0.26, "widest_opening_Å": 6.6, "charge_e": -0.46, "protons_on_the_face": {"O–H": 14}, "dipole_e_Å": -1.17, "levels_from_the_vacuum_eV": {"highest_filled": -6.06, "lowest_empty": -3.39}}, {"molecules": 2, "per_nm2": 1.9, "bonds_to_the_face": {"S–Ga": {"for_each_molecule": 1.0, "mean_Å": 2.28}}, "heights_Å": [4.6, 5.2], "spacing_Å": 3.3, "hidden_share": 0.54, "widest_opening_Å": 6.2, "charge_e": -0.46, "protons_on_the_face": {"O–H": 13}, "dipole_e_Å": -1.07, "levels_from_the_vacuum_eV": {"highest_filled": -5.46, "lowest_empty": -3.22}}, {"molecules": 3, "per_nm2": 2.9, "is": "the full layer", "bonds_to_the_face": {"S–Ga": {"for_each_molecule": 1.0, "mean_Å": 2.28}}, "heights_Å": [4.6, 6.3, 6.5], "spacing_Å": 3.4, "hidden_share": 0.63, "widest_opening_Å": 5.4, "charge_e": -0.47, "protons_on_the_face": {"O–H": 12}, "dipole_e_Å": -0.92, "levels_from_the_vacuum_eV": {"highest_filled": -4.87, "lowest_empty": -2.96}}, {"molecules": 4, "per_nm2": 3.8, "is": "one more than the full layer", "bonds_to_the_face": {"S–Ga": {"for_each_molecule": 1.0, "mean_Å": 2.28}}, "heights_Å": [4.6, 5.6, 6.3, 6.5], "spacing_Å": 3.4, "hidden_share": 0.81, "widest_opening_Å": 2.2, "charge_e": -0.48, "protons_on_the_face": {"O–H": 11}, "dipole_e_Å": -0.86, "levels_from_the_vacuum_eV": {"highest_filled": -4.73, "lowest_empty": -2.85}}]}, "full_layer": {"criterion": "By our own criterion the layer is full once further molecules would each gain over 0.6 eV less than the first, on average. That includes 0.1 eV, as its first molecule lies deeper than in the separate calculation on the clean face. The rest is the least limit that we use.", "molecules": 3, "per_nm2": 2.9, "count_by_each_method_among_the_listed_coverages": {"r²SCAN+rVV10": 3, "rev-vdW-DF2": 3, "optB88-vdW": 3, "HSE06-D3(BJ)": 3, "ωB97M-V": 3}}, "values": [{"quantity": "the energy of adding the first molecule", "eV": {"r²SCAN+rVV10": -0.27, "rev-vdW-DF2": -0.26, "optB88-vdW": -0.33, "HSE06-D3(BJ)": -0.47, "ωB97M-V": -0.27}, "agreement": "The slab's 5 methods with dispersion agree on the sign, and span 0.21 eV, or 78% of r²SCAN+rVV10's value."}, {"quantity": "the mean energy of adding a molecule, up to the full layer", "eV": {"r²SCAN+rVV10": -0.07, "rev-vdW-DF2": -0.07, "optB88-vdW": -0.15, "HSE06-D3(BJ)": -0.28, "ωB97M-V": -0.1}, "agreement": "The slab's 5 methods with dispersion agree on the sign, and span 0.21 eV, or 300% of r²SCAN+rVV10's value."}], "structure": {"about": "The full layer as r²SCAN+rVV10 relaxed it, in Å, without the hydrogens on carbon. The vacuum lies along +z.", "cell_in_the_plane": [[11.01, 0.0], [-5.5, 9.53]], "molecules": ["C 3.78 7.12 20.32; C 5.14 6.76 20.91; C 6.31 7.06 19.98; C 6.30 6.16 18.76; S 7.71 6.56 17.68", "C 6.69 2.50 22.77; C 6.10 2.38 21.37; C 7.15 2.61 20.28; C 6.57 2.47 18.88; S 7.79 3.15 17.71", "C 0.36 8.17 22.79; C -0.03 7.39 21.55; C -0.09 8.27 20.30; C -0.34 7.45 19.05; S -0.65 8.59 17.66"], "atoms_of_the_face_that_they_are_bonded_to": "Ga -0.90 7.93 15.46; Ga 7.32 3.14 15.50; Ga 7.33 6.34 15.46"}, "notes_on_the_results": {"doubts": ["By r²SCAN+rVV10 this form wouldn't be taken up in 100 s at 100 Pa and then stay for a second, between 100 and 300 °C, so the layer may not form.", "The layer that we call full hides 63% of the face, not counting the face's own groups, and has an opening 5.4 Å wide. Molecules in another form might fill that."]}, "run_times": ["search for a layer's packing with the learned potential PET-MAD and D3(BJ), 6 runs (146 to 216 atoms): 415 to 627 s each on 32 vCPUs (Intel Xeon).", "r²SCAN+rVV10 relaxation, with the learned potential PET-MAD choosing the steps, 3 runs (132 to 156 atoms): 108 to 310 s each on 16 vCPUs (AMD EPYC, Intel Xeon).", "r²SCAN+rVV10 single point, with a search for lower electronic states, 9 runs (132 to 204 atoms): 179 to 589 s each on 16 vCPUs (AMD EPYC, Intel Xeon).", "anneals by molecular dynamics, and relaxations with a learned potential, and not DFT, 6 runs (144 to 204 atoms): 131 to 169 s each on one shared H100.", "r²SCAN+rVV10 start of a relaxation, with the learned potential PET-MAD choosing the steps, 30 runs (144 to 204 atoms): 70 to 630 s each on 16 vCPUs (AMD EPYC, Intel Xeon).", "r²SCAN+rVV10 relaxation of a molecule in the DFT code, with the learned potential PET-MAD choosing the steps, 2 runs (3 to 15 atoms): 24 to 27 s each on 8 vCPUs (AMD EPYC, Intel Xeon).", "r²SCAN+rVV10 single point of a molecule in the DFT code, with a search for lower electronic states, 2 runs (3 to 15 atoms): 21 to 27 s each on 8 vCPUs (AMD EPYC).", "search for a layer's weakest molecule with the learned potential PET-MAD and D3(BJ) (174 atoms): 160 s on 16 vCPUs (Intel Xeon).", "rev-vdW-DF2 single point, with a search for lower electronic states, 6 runs (132 to 180 atoms): 217 to 745 s each on 16 vCPUs (Intel Xeon).", "optB88-vdW single point, with a search for lower electronic states, 6 runs (132 to 180 atoms): 125 to 408 s each on 16 vCPUs (AMD EPYC, Intel Xeon).", "HSE06-D3(BJ) single point, with a search for lower electronic states, 6 runs (132 to 180 atoms): 1,068 to 3,231 s each on 16 vCPUs (AMD EPYC, Intel Xeon).", "ωB97M-V single point, with a search for lower electronic states (132 atoms): 3,794 s on 16 vCPUs (Intel Xeon).", "a run of the DFT code that needed more memory, 5 runs (144 to 180 atoms): 2,048 to 4,656 s each on 16 vCPUs (Intel Xeon).", "ωB97M-V single point, with a search for lower electronic states, 5 runs (144 to 180 atoms): 2,105 to 4,610 s each on 32 vCPUs (AMD EPYC, Intel Xeon).", "rev-vdW-DF2 single point of a molecule in the DFT code, with a search for lower electronic states, 2 runs (3 to 15 atoms): 17 to 24 s each on 8 vCPUs (AMD EPYC, Intel Xeon).", "optB88-vdW single point of a molecule in the DFT code, with a search for lower electronic states, 2 runs (3 to 15 atoms): 14 to 21 s each on 8 vCPUs (AMD EPYC, Intel Xeon).", "HSE06-D3(BJ) single point of a molecule in the DFT code, with a search for lower electronic states, 2 runs (3 to 15 atoms): 17 to 27 s each on 8 vCPUs (AMD EPYC, Intel Xeon).", "ωB97M-V single point of a molecule in the DFT code, with a search for lower electronic states, 2 runs (3 to 15 atoms): 57 to 72 s each on 8 vCPUs (AMD EPYC, Intel Xeon)."]}